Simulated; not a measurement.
{"formula": "Mn5Ga2Si", "space_group": "I4/mmm", "property": "electric field gradients and quadrupole couplings", "method": {"name": "r²SCAN", "program": "dft", "known_error": "In our tests on 74 crystals, none a known magnet or with a U, 83 quadrupole couplings lay typically 10% from the measured ones, but small ones can be far off, and in four salts with nearly degenerate d orbitals Fe's Mössbauer splittings were mostly 1.6 to 3 times too large."}, "notes": ["The gradients are for atoms at rest. Vzz is the tensor's principal value of largest size. A coupling is the size of eQVzz/h, for the isotope's tabulated quadrupole moment Q (Stone, IAEA, INDC(NDS)-0833, 2021). A site's number counts its element's sites in the structure's order.", "The gradients are those of the magnetic state, whose order, uneven filling of the orbitals or slight distortion can give a site a gradient or an asymmetry that the structure's symmetry forbids. Where it makes a site's atoms differ, the largest is given. An NQR line leaves out the hyperfine field of that order, which would split it.", "The remaining notes are on the crystal's structure and ground state.", "r²SCAN can give a metal moments that are too large, or that the real one lacks, and can choose the wrong order.", "r²SCAN's large moments on Mn made several metals' volumes over 5% too large in our tests."], "caution": "Some of these results are doubtful; see the notes after them.", "structure": {"cell": {"a": 3.744, "c": 14.625}, "sites": [["Mn", "2a", 0, 0, 0], ["Mn", "8g", 0, 0.5, 0.1214], ["Ga", "4e", 0, 0, 0.2485], ["Si", "2b", 0, 0, 0.5]], "relaxed_in": "r²SCAN", "starting_structure": "a calculated one from the Alexandria database"}, "values": {"sites": {"Mn1": {"Vzz_1e21_V_per_m2": -3.29, "asymmetry": 0.0, "isotope": "55Mn", "quadrupole_coupling_size_MHz": 26.2, "highest_NQR_line_MHz": 7.86}, "Mn2": {"Vzz_1e21_V_per_m2": 3.92, "asymmetry": 0.66, "isotope": "55Mn", "quadrupole_coupling_size_MHz": 31.3, "highest_NQR_line_MHz": 8.76}, "Ga": {"Vzz_1e21_V_per_m2": -6.07, "asymmetry": 0.0, "Vzz_axis": "along c", "isotope": "69Ga", "quadrupole_coupling_size_MHz": 25.1, "highest_NQR_line_MHz": 12.5}, "Si": {"Vzz_1e21_V_per_m2": -1.05, "asymmetry": 0.0}}}, "ground_state": {"method": "r²SCAN", "program": "dft", "energy_above_hull_meV_per_atom": 48, "magnetic_order": "ferrimagnetic", "kind_of_order_is_decided_in_this_method": false}, "notes_on_the_results": {"notes": ["By Löwdin's projections, Ga's p orbital along the axis of Vzz holds 1.04 electrons, and the two across it 0.79 each on average. These counts move charge from anions to cations, so they compare only between sites with like neighbours, and to about 0.03 electron. In our tests such counts followed large changes of a gradient, but not always those of about 10%.", "At Mn1, Mn2 and Si, a coarser mesh of k-points may change the gradient by up to a quarter, or by 0.04 × 10²¹ V/m² where it is small.", "The remaining notes are on the crystal's structure and ground state.", "The magnetic order is undecided, since the lowest states are too close to rank with confidence."]}, "run_times": {"this_property": ["r²SCAN single point with electric field gradients, 2 runs (8 atoms, spin-polarised): 27 s (1,728 k-points) and 60 s (3,888 k-points) on 16 vCPUs (AMD EPYC).", "r²SCAN single point (8 atoms, 800 k-points, spin-polarised): 51 s on 4 vCPUs (AMD EPYC).", "Together these used 27 vCPU-minutes."]}}